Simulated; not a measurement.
{"formula": "C6H5O2N", "space_group": "P-1", "property": "spin–orbit splittings at the band edges", "method": {"name": "r²SCAN with spin–orbit coupling", "program": "dft", "known_error": "In our tests on 11 semiconductors with no atom heavier than tellurium, r²SCAN's split-off energies were typically 5% under the measured ones (in Carrier and Wei, arXiv:cond-mat/0403409), while its gaps are usually too narrow, and its spin splittings have had only one test against measurement (Sakano et al., arXiv:1205.3005)."}, "notes": ["The bands, and so the gap, were made self-consistent with spin–orbit coupling, with no atom moved.", "The crystal has an inversion, which with time reversal keeps every level twofold, so no band's spins are split.", "Coordinates of k are in the reciprocal axes of the conventional cell.", "The remaining notes are on the crystal's structure and ground state.", "In a crystal of molecules, the gap in r²SCAN+rVV10 was typically 35 to 45% narrower than by G₀W₀ in our tests."], "caution": "The crystal's structure or ground state is in some doubt; see the notes after the results.", "structure": {"cell": {"a": 6.25, "b": 6.965, "c": 7.431, "alpha": 103.75, "beta": 114.36, "gamma": 107.87}, "sites": [["C", "2i", 0.0341, 0.3047, 0.1374], ["C", "2i", 0.0557, 0.2946, 0.3275], ["C", "2i", 0.2477, 0.2431, 0.4531], ["C", "2i", 0.2825, 0.2335, 0.6622], ["C", "2i", 0.3725, 0.2118, 0.1883], ["C", "2i", 0.4091, 0.2007, 0.3819], ["H", "2i", 0.0736, 0.6732, 0.622], ["H", "2i", 0.1151, 0.659, 0.9669], ["H", "2i", 0.1592, 0.2765, 0.865], ["H", "2i", 0.4402, 0.8405, 0.5251], ["H", "2i", 0.4882, 0.1766, 0.1216], ["O", "2i", 0.127, 0.2884, 0.715], ["O", "2i", 0.442, 0.1786, 0.769], ["N", "2i", 0.1905, 0.2646, 0.0701]], "relaxed_in": "r²SCAN+rVV10", "starting_structure": "a measured one from the Crystallography Open Database"}, "values": {"r²SCAN_gap_without_the_coupling_eV": 3.51, "r²SCAN_gap_with_the_coupling_eV": 3.51, "valence_top_at": "near k = (−0.35, 0.19, 0.19)", "conduction_bottom_at": "near k = (0.19, 0.27, −0.48)", "valence_spin_splitting_meV": 0, "valence_spin_splitting_coefficient_α_eV_Å": 0, "conduction_spin_splitting_meV": 0, "conduction_spin_splitting_coefficient_α_eV_Å": 0}, "ground_state": {"method": "r²SCAN+rVV10", "program": "dft", "energy_above_hull_meV_per_atom": 211, "magnetic_order": "none"}, "notes_on_the_results": {"notes": ["Without the coupling, neither edge is a threefold level that lies clear of the other bands, so no split-off energy is given.", "The remaining notes are on the crystal's structure and ground state.", "Its volume ends 8% smaller than in the measured structure from which it began. The calculation leaves out thermal and zero-point expansion.", "Learned potentials relaxed some other structures of this formula and put them higher, and DFT didn't calculate them, so one may still be lower."]}, "run_times": {"this_property": ["r²SCAN single point, 2 runs (28 atoms): 5 s (45 k-points) and 12 s (150 k-points) on 16 vCPUs (AMD EPYC).", "r²SCAN single point with band energies, 2 runs (28 atoms, 45 k-points): 6 s (bands at 45 k-points) and 13 s (bands at 144 k-points) on 16 vCPUs (AMD EPYC).", "r²SCAN+SOC single point with band energies (28 atoms, 45 k-points, with a search for the band edges over many further k-points): 13 s on 16 vCPUs (AMD EPYC).", "Together these used 13 vCPU-minutes."]}}